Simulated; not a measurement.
{"material": "amorphous SiO₂/largely crystalline HfO₂ with an oxide layer of 75% Ac and 25% Lu", "family": "dipole layers between amorphous silica and largely crystalline hafnia", "design": {"dopant": "Ac", "codopant": "Lu", "share": 25}, "added_cations_1e14_per_cm2": {"Ac": 5.44, "Lu": 1.81}, "method": "Learned potentials made this structure. NEP89 quenched the two films, and PET-MAD relaxed them, and then, with every mass set to 25 u, melted the middle of the stack at 5000 K, held it at 3200 K for 4.5 ps, cooled it to 1400 K in 9 ps and then to 100 K, and relaxed it. r²SCAN at 500 eV (PAW, Γ point, dipole correction) then relaxed it for up to 12 steps, towards 0.12 eV/Å. Atoms tagged 0 stayed where the potentials put them, and those tagged 2 moved as one body. The undoped stacks' and crystalline oxides' values were calculated beforehand in the DFT code, with the same PAW files. A threshold shift is the vacuum step of a blank, which is the same stack with a layer of HfO₂, less this stack's.", "check_against_measurements": "This method missed its check: for six elements, differences between mean shifts were 0.32 V off, where 0.25 was allowed and predicting no change gives 0.44. That supports a large change's direction, and not its size. The other quantities are unchecked. No measured shift was compared for Ac. No measured shift was compared for Lu.", "limits": "There is no silicon channel, gate metal or fixed charge, and the layer was put at the interface by hand. The potentials have no explicit long-range electrostatics. PET-MAD's energies favour large dipoles more than r²SCAN's do, so it probably exaggerates differences between layers. The slab's free faces can set its gap. The melt's height is fixed by an assumed volume for each oxide, which the added thickness mostly repeats.", "note": "This is one small glass. Its step scatters from glass to glass by 0.6 to 1.2 V, depending on the layer, so only the mean of many is a prediction. A state's shares are as the DFT code divides it among the atoms, and another division would give other shares.", "zero_of_the_shifts": "The blank only adds HfO₂ to HfO₂, which should shift nothing, yet its vacuum step lies 0.26 ± 0.05 V from that of the stack with no layer, for an unknown cause. So the zero of these shifts is unsure by about that much, and those from the blank were mostly more negative than the measured ones.", "threshold_shift_of_all_cells_V": {"mean": -0.499, "standard_error": 0.071, "cells": 128, "mean_from_the_stack_with_no_layer": -0.234}, "r2SCAN": {"vacuum_step_hafnia_less_silica_eV": -0.906, "slab_gap_eV": 3.594, "highest_filled_state_shares": {"O": 0.93, "Si": 0.0, "Hf": 0.01, "Ac": 0.04, "Lu": 0.02}, "lowest_empty_state_shares": {"O": 0.43, "Si": 0.0, "Hf": 0.57, "Ac": 0.0, "Lu": 0.0}, "threshold_shift_V": -0.463, "largest_force_left_eV_per_angstrom": 0.104, "dopants": {"Ac": {"effective_coordination_number": 5.53, "oxygen_bond_angstrom": 2.539, "share_of_its_oxygens_on_Si": 0.54, "share_of_its_oxygens_on_Hf": 0.38}, "Lu": {"effective_coordination_number": 6.21, "oxygen_bond_angstrom": 2.27, "share_of_its_oxygens_on_Si": 0.64, "share_of_its_oxygens_on_Hf": 0.5}}, "Si_O_Si_bridges": 40, "oxygens_on_one_Si": 16, "O_O_bonds": 0}, "structure_from_the_learned_potentials": {"cell_angstrom": [10.5, 10.5, 29.0], "elements": "O O Si O O O O Si Si O O Si O O O Si O O Si Si Si O O Si O O O Si O O Si Si O O O O O Si Si O O O Si Si O O Si O O Si O O O O O O O O O Si O Si Si O O O O Si Si O O Si Hf O O O Hf Hf O O O Hf O Hf O Hf Hf O O Hf Hf O O O O Hf O O O O Hf Hf O Hf Hf O O O O O O O O O Hf Hf Hf Hf O O O O O Hf O O Hf O O O O Hf O O O Hf Hf O O O Hf O O O O O O O O Ac Lu Ac Ac O Ac Ac O O O O Lu Ac O O", "tags": "10001011101011000110110111110011001110110101000100010101111001010000100011221212111121222222212221121212211211221112122212211111111212221122122111111111111111111111", "positions_angstrom": [[9.945, 2.482, 10.796], [0.514, 7.755, 7.811], [7.578, 5.099, 5.849], [5.448, 2.96, 7.203], [1.538, 1.66, 12.158], [6.96, 9.418, 5.632], [0.807, 0.29, 14.325], [8.37, 2.608, 11.191], [2.791, 0.466, 9.295], [1.35, 4.02, 5.265], [3.008, 1.951, 14.134], [0.034, 3.964, 6.249], [1.371, 1.136, 9.653], [3.591, 8.149, 10.904], [3.249, 5.728, 5.495], [6.077, 6.374, 8.103], [7.47, 6.648, 5.275], [10.168, 5.986, 9.808], [0.503, 1.3, 10.993], [3.808, 7.034, 6.259], [8.856, 2.897, 15.888], [10.212, 3.514, 15.248], [5.039, 7.69, 5.43], [7.968, 9.124, 16.896], [9.305, 6.75, 12.275], [7.587, 2.17, 9.794], [9.792, 6.287, 15.393], [4.923, 4.983, 10.532], [6.71, 7.757, 7.536], [0.316, 5.029, 7.441], [7.874, 0.734, 9.043], [3.859, 9.528, 11.778], [4.504, 6.445, 7.633], [2.979, 3.756, 7.336], [8.534, 1.406, 15.308], [3.637, 0.132, 10.624], [0.509, 4.887, 12.362], [4.164, 3.02, 8.16], [0.02, 6.109, 11.425], [7.774, 7.674, 17.705], [4.05, 3.232, 5.012], [2.094, 6.441, 9.076], [5.555, 2.891, 5.597], [2.044, 0.831, 13.454], [9.461, 0.794, 8.443], [3.743, 1.508, 8.569], [9.966, 0.881, 6.914], [10.202, 10.425, 11.437], [0.534, 10.145, 6.601], [2.902, 4.169, 5.745], [2.411, 9.718, 8.34], [5.923, 6.085, 9.723], [6.595, 4.036, 5.085], [5.51, 4.773, 11.987], [0.008, 2.388, 6.637], [7.896, 10.071, 10.206], [8.138, 9.318, 12.856], [1.311, 7.175, 11.498], [2.736, 9.878, 12.944], [0.559, 6.25, 8.452], [9.084, 4.483, 5.684], [8.589, 10.29, 11.681], [1.488, 8.949, 7.255], [4.586, 3.787, 9.52], [8.576, 0.774, 6.104], [6.12, 1.372, 5.422], [6.996, 5.216, 7.385], [7.029, 0.372, 6.358], [2.606, 6.921, 10.535], [2.605, 8.134, 6.369], [6.599, 0.377, 7.982], [6.583, 7.89, 5.912], [7.808, 5.932, 16.227], [2.861, 8.894, 20.303], [6.497, 5.444, 23.98], [1.578, 0.196, 22.174], [7.046, 1.655, 18.259], [2.689, 8.943, 22.455], [0.435, 0.442, 18.615], [9.354, 3.694, 21.975], [5.603, 2.162, 16.923], [1.656, 9.07, 18.389], [8.476, 1.821, 20.002], [8.932, 3.897, 19.251], [4.054, 1.946, 23.944], [1.881, 2.249, 18.775], [0.102, 0.192, 23.561], [4.108, 0.196, 21.98], [9.303, 1.945, 23.935], [2.692, 1.945, 22.464], [7.939, 5.443, 22.452], [9.302, 5.448, 23.931], [6.498, 8.939, 23.98], [2.863, 1.618, 20.36], [1.246, 1.944, 23.988], [5.353, 0.19, 23.565], [4.105, 3.693, 21.98], [0.26, 8.863, 20.12], [9.068, 5.106, 17.665], [6.824, 3.691, 22.173], [3.855, 7.072, 19.765], [5.352, 7.191, 23.558], [1.722, 1.961, 16.737], [5.352, 3.692, 23.565], [7.94, 1.943, 22.457], [8.474, 5.746, 20.198], [5.396, 8.571, 19.672], [1.575, 3.694, 22.174], [3.18, 7.628, 17.972], [5.818, 5.875, 16.681], [9.352, 7.192, 21.968], [6.825, 0.192, 22.17], [0.555, 7.146, 18.374], [3.37, 3.53, 18.224], [3.64, 1.824, 16.076], [0.1, 3.693, 23.563], [6.978, 7.311, 19.573], [2.689, 5.445, 22.458], [1.244, 5.446, 23.982], [9.356, 0.197, 21.973], [2.183, 5.944, 20.26], [4.103, 7.191, 21.974], [6.497, 1.94, 23.984], [4.213, 0.015, 19.897], [0.443, 3.622, 19.11], [1.407, 9.242, 16.451], [9.372, 10.412, 19.87], [3.15, 0.169, 18.198], [2.123, 6.556, 15.043], [9.29, 9.195, 15.993], [5.456, 5.934, 19.369], [0.1, 7.193, 23.555], [8.077, 8.879, 20.347], [1.571, 7.194, 22.163], [4.055, 8.941, 23.93], [7.939, 8.942, 22.45], [5.164, 4.19, 17.546], [4.641, 6.918, 13.806], [6.823, 7.193, 22.163], [1.246, 8.94, 23.98], [0.275, 6.878, 20.286], [9.304, 8.944, 23.925], [4.053, 5.446, 23.935], [4.098, 3.834, 15.711], [8.118, 3.912, 12.026], [7.508, 6.309, 14.298], [5.311, 9.507, 12.452], [8.16, 10.315, 18.052], [4.393, 0.117, 15.378], [6.583, 7.153, 12.409], [0.049, 0.56, 16.286], [3.378, 4.941, 13.639], [6.529, 0.451, 14.216], [5.843, 0.98, 19.568], [0.292, 8.15, 14.286], [0.944, 5.258, 16.85], [6.651, 9.287, 15.989], [8.978, 2.485, 17.483], [7.708, 3.978, 15.512], [6.873, 3.642, 18.651], [9.183, 4.856, 13.632], [4.144, 8.157, 15.758], [8.034, 1.287, 12.168], [3.46, 5.62, 10.99]]}, "structure_after_r2SCAN": {"cell_angstrom": [10.5, 10.5, 29.0], "elements": "O O Si O O O O Si Si O O Si O O O Si O O Si Si Si O O Si O O O Si O O Si Si O O O O O Si Si O O O Si Si O O Si O O Si O O O O O O O O O Si O Si Si O O O O Si Si O O Si Hf O O O Hf Hf O O O Hf O Hf O Hf Hf O O Hf Hf O O O O Hf O O O O Hf Hf O Hf Hf O O O O O O O O O Hf Hf Hf Hf O O O O O Hf O O Hf O O O O Hf O O O Hf Hf O O O Hf O O O O O O O O Ac Lu Ac Ac O Ac Ac O O O O Lu Ac O O", "tags": "10001011101011000110110111110011001110110101000100010101111001010000100011221212111121222222212221121212211211221112122212211111111212221122122111111111111111111111", "positions_angstrom": [[9.942, 2.402, 10.77], [0.514, 7.755, 7.811], [7.578, 5.099, 5.849], [5.448, 2.96, 7.203], [1.498, 1.506, 12.181], [6.96, 9.418, 5.632], [0.839, 0.019, 14.295], [8.369, 2.522, 11.168], [2.81, 0.456, 9.3], [1.35, 4.02, 5.265], [3.044, 1.676, 14.109], [0.034, 3.964, 6.249], [1.398, 1.138, 9.647], [3.597, 8.097, 10.753], [3.249, 5.728, 5.495], [6.077, 6.374, 8.103], [7.47, 6.648, 5.275], [10.159, 5.974, 9.785], [0.495, 1.217, 10.97], [3.808, 7.034, 6.259], [8.903, 2.544, 15.8], [10.243, 3.161, 15.133], [5.039, 7.69, 5.43], [8.027, 8.769, 16.804], [9.378, 6.615, 12.296], [7.57, 2.125, 9.777], [9.884, 5.937, 15.322], [4.956, 4.939, 10.51], [6.71, 7.757, 7.536], [0.316, 5.029, 7.441], [7.874, 0.699, 9.036], [3.895, 9.419, 11.688], [4.504, 6.445, 7.633], [2.979, 3.756, 7.336], [8.593, 1.048, 15.245], [3.68, 0.098, 10.602], [0.574, 4.74, 12.249], [4.164, 3.02, 8.16], [0.062, 6.007, 11.396], [7.845, 7.314, 17.605], [4.05, 3.232, 5.012], [2.099, 6.374, 9.044], [5.555, 2.891, 5.597], [2.043, 0.606, 13.413], [9.461, 0.794, 8.443], [3.743, 1.508, 8.569], [9.966, 0.881, 6.914], [10.202, 10.319, 11.324], [0.534, 10.145, 6.601], [2.902, 4.169, 5.745], [2.411, 9.718, 8.34], [5.944, 6.063, 9.713], [6.595, 4.036, 5.085], [5.555, 4.608, 11.923], [0.008, 2.388, 6.637], [7.891, 10.0, 10.144], [8.16, 9.178, 12.757], [1.343, 7.082, 11.468], [2.74, 9.692, 12.832], [0.559, 6.25, 8.452], [9.084, 4.483, 5.684], [8.601, 10.19, 11.618], [1.488, 8.949, 7.255], [4.601, 3.77, 9.495], [8.576, 0.774, 6.104], [6.12, 1.372, 5.422], [6.996, 5.216, 7.385], [7.029, 0.372, 6.358], [2.628, 6.845, 10.502], [2.605, 8.134, 6.369], [6.599, 0.377, 7.982], [6.583, 7.89, 5.912], [7.891, 5.578, 16.15], [2.947, 8.501, 20.234], [6.591, 5.024, 23.891], [1.672, -0.224, 22.085], [7.112, 1.254, 18.157], [2.783, 8.523, 22.366], [0.514, 0.063, 18.576], [9.449, 3.274, 21.886], [5.688, 1.75, 16.837], [1.72, 8.679, 18.318], [8.555, 1.411, 19.94], [9.013, 3.494, 19.143], [4.148, 1.526, 23.855], [1.95, 1.886, 18.726], [0.196, -0.228, 23.472], [4.202, -0.224, 21.891], [9.397, 1.525, 23.846], [2.786, 1.525, 22.375], [8.033, 5.023, 22.363], [9.396, 5.028, 23.842], [6.592, 8.519, 23.891], [2.944, 1.207, 20.294], [1.34, 1.524, 23.899], [5.447, -0.23, 23.476], [4.199, 3.273, 21.891], [0.325, 8.446, 20.049], [9.144, 4.715, 17.586], [6.918, 3.271, 22.084], [3.938, 6.676, 19.676], [5.446, 6.771, 23.469], [1.755, 1.635, 16.704], [5.447, 3.272, 23.476], [8.034, 1.523, 22.368], [8.555, 5.342, 20.11], [5.479, 8.164, 19.572], [1.669, 3.274, 22.085], [3.229, 7.236, 17.922], [5.93, 5.505, 16.686], [9.446, 6.772, 21.88], [6.919, -0.228, 22.081], [0.63, 6.75, 18.292], [3.476, 3.099, 18.185], [3.68, 1.491, 16.045], [0.194, 3.273, 23.474], [7.06, 6.908, 19.457], [2.783, 5.025, 22.369], [1.338, 5.026, 23.893], [9.45, -0.223, 21.884], [2.276, 5.541, 20.18], [4.197, 6.771, 21.885], [6.591, 1.52, 23.895], [4.288, -0.382, 19.801], [0.529, 3.263, 19.062], [1.467, 8.927, 16.409], [9.443, 10.012, 19.785], [3.241, -0.218, 18.113], [2.23, 6.24, 14.999], [9.35, 8.845, 15.916], [5.537, 5.527, 19.338], [0.194, 6.773, 23.466], [8.151, 8.461, 20.264], [1.666, 6.774, 22.074], [4.149, 8.521, 23.841], [8.033, 8.522, 22.361], [5.268, 3.806, 17.482], [4.768, 6.728, 13.754], [6.917, 6.773, 22.074], [1.34, 8.52, 23.891], [0.349, 6.454, 20.172], [9.398, 8.524, 23.836], [4.147, 5.026, 23.846], [4.19, 3.494, 15.695], [8.118, 3.845, 11.963], [7.593, 5.953, 14.246], [5.345, 9.354, 12.345], [8.253, 9.928, 17.982], [4.402, -0.188, 15.304], [6.715, 6.995, 12.382], [0.071, 0.232, 16.262], [3.564, 4.708, 13.596], [6.541, 0.215, 14.161], [5.933, 0.55, 19.473], [0.422, 7.862, 14.238], [1.045, 4.848, 16.709], [6.692, 8.987, 15.944], [9.069, 2.1, 17.397], [7.733, 3.612, 15.477], [6.958, 3.22, 18.593], [9.3, 4.611, 13.58], [4.205, 7.895, 15.724], [8.066, 1.186, 12.13], [3.503, 5.57, 10.968]]}, "run_times": ["melt and quench of 2 cells with the learned potential PET-MAD, 64 runs (164 atoms): 3,224 to 7,169 s each on 4 vCPUs (AMD EPYC, Intel Xeon).", "r²SCAN relaxation, 128 runs (164 atoms): 343 to 2,541 s each on 16 vCPUs (AMD EPYC, Intel Xeon).", "HSE06 single point, 4 runs (164 atoms): 760 to 2,092 s each on 16 vCPUs (AMD EPYC, Intel Xeon)."]}